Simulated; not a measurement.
{"formula": "Sr2La2CoW2O12", "space_group": "R-3m", "property": "surface energy and band edges", "of": {"face": "(0 0 0 1)", "termination": "Sr, with 3 O at 0.38 Å beneath it as cut"}, "method": {"name": "r²SCAN+U (U = 2.3 eV on Co and 3 eV on W) on a slab, with HSE06 for the band edges that are marked so", "program": "dft", "known_error": "Magnets with a gap are untested, and on ten faces of other crystals ionisation energies were on average 0.8 eV too low in r²SCAN and 0.4 eV off in HSE06, and up to 1.7 and 1.1 too low. No slab in those tests had a U."}, "notes": ["The slab was started in the crystal's magnetic order, and no other was tried at the face.", "The moments are sizes, for each element's outermost atoms, however deep those lie. Each is within a sphere whose radius is about 0.4 of its atom's shortest bond, so a change in that bond at the face changes the value by that alone.", "The cut breaks 22.2 Sr–O (2.60 Å) bonds per nm², for the two new faces together.", "In the slab's middle, the orbitals that have a U started from the crystal's own filling. Near its faces they went on from a thinner slab's, which had started from that too. The free atoms were slightly shaken. The outer ions' other fillings weren't searched, and one may lie lower.", "The slab is bare and stoichiometric. A learned potential (PET-OMat) chose its cut and starting positions, from which r²SCAN+U relaxed it, with its middle held. A reconstruction may have been missed.", "The values leave out spin–orbit coupling.", "The remaining notes are on the crystal's structure and ground state.", "In our tests on oxides, the gap in r²SCAN with a U missed measured ones by 0.5 eV on average, and was about as often too wide as too narrow.", "r²SCAN+U can choose the wrong magnetic order, or give one to a crystal that really has none."], "caution": "Some of these results are doubtful; see the notes after them.", "structure": {"cell": {"a": 5.587, "c": 26.792}, "sites": [["Sr", "6c", 0, 0, 0.1356], ["La", "6c", 0, 0, 0.2923], ["Co", "3a", 0, 0, 0], ["W", "6c", 0, 0, 0.4222], ["O", "18h", 0.1558, 0.8442, 0.6261], ["O", "18h", 0.165, 0.835, 0.212]], "relaxed_in": "r²SCAN+U (U = 2.3 eV on Co and 3 eV on W)", "starting_structure": "a calculated one from the Open Quantum Materials Database", "slab": {"atoms": 57, "thickness_A": 26.8, "surface_cell": {"a": 5.59, "b": 5.59, "gamma": 120.0}}}, "values": {"surface_energy_J_per_m2": null, "ionisation_energy_eV": 4.2, "electron_affinity_eV": 1.89, "ionisation_energy_hse06_eV": 4.64, "electron_affinity_hse06_eV": 1.71, "gap_at_face_eV": 2.31, "tensile_surface_stress_averaged_over_directions_N_per_m": -2.6, "outer_atoms_move_out_from_slab_middle_A": {"Sr": -0.35}, "moment_within_spheres_of_topmost_atoms_μB": {"Co": 2.59}, "their_moment_within_spheres_in_the_crystal_μB": {"Co": 2.59}}, "ground_state": {"method": "r²SCAN+U", "program": "dft", "energy_above_hull_meV_per_atom": 37, "magnetic_order": "ferromagnetic", "kind_of_order_is_decided_in_this_method": false}, "notes_on_the_results": {"notes": ["Relaxed in a learned potential, the crystal would itself distort in this face's cell. That may have lowered the surface energy by up to 0.52 J/m², so it isn't given as a value. The slab's free planes may have distorted too, so its other values are less sure.", "The surface energy isn't converged with thickness, or else the two slabs' spins or orbitals are in different states: a thinner slab gives 0.57 J/m².", "In HSE06 the crystal and the slab may have their open shells in different states, so its band edges are less sure.", "The surface stress isn't converged with thickness: a thinner slab gives -1.0 N/m.", "The remaining notes are on the crystal's structure and ground state.", "The magnetic order is undecided, since the lowest states are too close to rank with confidence."]}, "run_times": {"this_property": ["The learned potential PET-OMat, first guess at the structure, which DFT may not use (19 atoms): 9 s on 4 vCPUs (AMD EPYC).", "The learned potential PET-OMat, screening and relaxations of candidate slabs, 4 runs: from 2.4 min (at most 96 atoms, 1 face) to 8.2 min (at most 96 atoms, 12 faces) on 16 vCPUs, summing to 21 min.", "r²SCAN+U relaxation in a fixed cell, 6 runs (spin-polarised): from 41 s (19 atoms, 48 k-points, 7 steps) to 8.9 min (114 atoms, 6 k-points, cell with vacuum, 9 steps) on 16 vCPUs (AMD EPYC), summing to 19 min.", "r²SCAN+U single point, 3 runs (19 atoms, spin-polarised): from 24 s (48 k-points) to 59 s (96 k-points) on 4 vCPUs (AMD EPYC), summing to 2.1 min.", "r²SCAN+U single point, 6 runs (spin-polarised, cell with vacuum): from 30 s (38 atoms, 9 k-points) to 7.7 min (95 atoms, 16 k-points) on 16 vCPUs (AMD EPYC), summing to 16 min.", "r²SCAN+U single point with band energies, 2 runs (spin-polarised, cell with vacuum): 2.9 min (57 atoms, 16 k-points, bands at 38 k-points) and 8.5 min (114 atoms, 8 k-points, bands at 22 k-points) on 16 vCPUs (AMD EPYC).", "r²SCAN+U single point with band energies (19 atoms, 32 k-points, bands at 1 k-point, spin-polarised): 15 s on 4 vCPUs (AMD EPYC).", "HSE06 single point (19 atoms, 32 k-points, spin-polarised): 27 s on 16 vCPUs (AMD EPYC).", "HSE06 single point (38 atoms, 9 k-points, spin-polarised, cell with vacuum): 42 min on 16 vCPUs (AMD EPYC).", "r²SCAN+U single point, unfinished (95 atoms, 60 k-points, spin-polarised, cell with vacuum): 18 min on 32 vCPUs (AMD EPYC).", "Together these used 39 vCPU-hours.", "These runs were for 3 cuts of its faces together."]}}